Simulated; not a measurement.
{"formula": "Na2CeTbSe4", "space_group": "P2/m", "property": "band gap", "method": {"name": "HSE06, without phonons or spin–orbit coupling", "program": "our DFT code", "known_error": "We have no test on such magnets, and in our tests on 44 magnetic insulators of 3d metals HSE06 missed the measured gap by 0.7 eV on average."}, "notes": ["The least direct gap is taken within one spin.", "Real 4f levels can lie within the gap, and absorb light below it.", "Coordinates of k are in the reciprocal axes of the conventional cell.", "The remaining notes are on the crystal's structure and ground state.", "Tb is calculated as trivalent, with its 4f electrons held in the core, so their moment and levels are left out. Its PAW file is pslibrary's, regenerated with an added f projector that was set by agreement with VASP.", "r²SCAN leaves the 4f electron of trivalent Ce at the Fermi level, which can make an insulator a metal. A partly filled 4f shell has several states in r²SCAN, and a calculation can end in one that is up to 0.1 eV per atom above the lowest.", "r²SCAN+rVV10 can choose the wrong magnetic order, or give one to a crystal that really has none."], "caution": "The crystal's structure or ground state is in some doubt; see the notes after the results.", "structure": {"cell": {"a": 7.298, "b": 4.208, "c": 7.274, "beta": 109.49}, "sites": [["Na", "1a", 0, 0, 0], ["Na", "1e", 0.5, 0.5, 0], ["Ce", "1f", 0, 0.5, 0.5], ["Tb", "1g", 0.5, 0, 0.5], ["Se", "2m", 0.2545, 0, 0.7388], ["Se", "2n", 0.2625, 0.5, 0.265]], "relaxed_in": "r²SCAN+rVV10", "starting_structure": "a calculated one from the Alexandria database"}, "values": {"band_gap_eV": 2.69, "gap_type": "between opposite spins", "valence_top_at": "Γ", "conduction_bottom_at": "zone-boundary point k = (0.5, 0.5, −0.5)", "least_direct_gap_eV": 2.72, "least_direct_gap_at": "Γ"}, "ground_state": {"method": "r²SCAN+rVV10", "program": "our DFT code", "energy_above_hull_meV_per_atom": 5, "band_gap_eV": 0.74, "magnetic_order_without_the_4f_moments_of_Tb": "ferromagnetic", "kind_of_order_is_decided_in_this_method": false}, "notes_on_the_results": {"notes": ["The valence top is in the minority spin, and the conduction bottom in the other.", "The remaining notes are on the crystal's structure and ground state.", "The magnetic order is undecided, since the lowest states are too close to rank with confidence."]}, "run_times": {"this_property": ["Our DFT code, HSE06 single point with band energies (8 atoms, 45 k-points, bands at 8 k-points, spin-polarised): 3.4 min on 16 vCPUs (Intel Xeon)."]}}